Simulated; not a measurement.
{"formula": "V5O9", "space_group": "P-1", "property": "relaxed structure and ground state", "method": {"name": "B3LYP", "program": "dft", "in_general": "The crystal is relaxed with density functional theory in a plane-wave PAW code, using B3LYP, a hybrid functional that was fitted to molecules, with a fifth of exact exchange, with spin. DFT starts from a learned potential's guess (PET-MAD or PET-OMat) where that lies near the starting structure, and from the starting structure too where the guess goes far. A few collinear magnetic orders are tried wherever a moment survives, and the relaxation keeps the starting symmetry unless such an order lowers it. All this is at 0 K, for perfectly ordered crystals, without zero-point energy, spin–orbit coupling, a Hubbard U or long-range dispersion forces. Here r²SCAN relaxes each crystal first and searches its magnetic orders. B3LYP then relaxes it again on a coarser k-mesh, and its energy is corrected to the usual mesh by the change that r²SCAN shows between the two. In HSE06, where we tested it, that leaves an error of about 2 meV per atom in an insulator, and up to 20 in a metal. Where both functionals give a crystal no moments and a gap of over 0.15 eV, and r²SCAN shows that the coarser mesh displaces its structure, that is corrected in the same way."}, "caution": "Some of these results are doubtful; see the notes after them.", "values": {"volume_Å3_per_atom": 10.41, "density_g_per_cm3": 4.54, "band_gap_eV": 1.77, "least_direct_gap_eV": 1.85, "magnetic_order": "ferromagnetic", "net_spin_moment_μB_per_formula_unit": 7.0, "largest_atomic_spin_moment_μB": 1.53}, "structure": {"cell": {"a": 5.544, "b": 6.991, "c": 8.492, "alpha": 70.79, "beta": 75.08, "gamma": 72.18}, "sites": [["V", "1a", 0, 0, 0], ["V", "1c", 0, 0.5, 0], ["V", "2i", 0.264, 0.1843, 0.5771], ["V", "2i", 0.2775, 0.6774, 0.5872], ["V", "2i", 0.3716, 0.6623, 0.1894], ["V", "2i", 0.362, 0.1378, 0.2168], ["O", "2i", 0.0334, 0.6893, 0.7546], ["O", "2i", 0.0541, 0.7035, 0.4259], ["O", "2i", 0.1025, 0.6884, 0.0804], ["O", "2i", 0.2575, 0.953, 0.1446], ["O", "2i", 0.2817, 1.001, 0.7939], ["O", "2i", 0.3146, 0.9608, 0.4676], ["O", "2i", 0.3718, 0.343, 0.9785], ["O", "2i", 0.4125, 0.3509, 0.3254], ["O", "2i", 0.4196, 0.3697, 0.6326]], "relaxed_in": "B3LYP", "starting_structure": "a measured one from the Crystallography Open Database", "before_relaxation": {"space_group": "P-1", "cell": {"a": 5.472, "b": 7.002, "c": 8.352, "alpha": 69.5, "beta": 75.09, "gamma": 71.01}, "sites": [["V", "1a", 0, 0, 0], ["V", "1c", 0, 0.5, 0], ["V", "2i", 0.2776, 0.1763, 0.5753], ["V", "2i", 0.2829, 0.6731, 0.5795], ["V", "2i", 0.3466, 0.6634, 0.203], ["V", "2i", 0.35, 0.1549, 0.208], ["O", "2i", 0.0272, 0.6879, 0.7593], ["O", "2i", 0.063, 0.7005, 0.4184], ["O", "2i", 0.085, 0.6939, 0.0793], ["O", "2i", 0.2566, 0.9657, 0.1373], ["O", "2i", 0.2822, 0.9892, 0.8004], ["O", "2i", 0.3109, 0.9667, 0.4596], ["O", "2i", 0.3743, 0.3509, 0.977], ["O", "2i", 0.4056, 0.3499, 0.3226], ["O", "2i", 0.4173, 0.3655, 0.6333]]}}, "measured": ["Measured at an unlisted temperature: a = 5.472 Å, b = 7.002 Å, c = 8.352 Å, α = 69.50°, β = 75.09° and γ = 71.01° (Journal of Solid State Chemistry, 1991; COD 1008536). The relaxed volume is 4.2% larger. In the measured cell, the relaxed fractional coordinates put every atom within 0.16 Å of its measured place."], "notes_on_the_results": {"notes": ["Relaxed V₅O₉: space group P-1, 28 atoms in the primitive cell, 10.41 Å³ per atom, 4.54 g/cm³", "Neighbours: V1, V2 and V6 have 6 O at 1.88 to 2.15 Å [VO₆ octahedron, uneven bonds, angles 78 to 102°]. V3 has 6 O at 1.70 to 2.23 Å [VO₆ octahedron, uneven bonds, angles 73 to 109°]. V4 has 6 O (1 at 1.70 and 5 at 1.95 to 2.21 Å) [VO₆ octahedron, uneven bonds, angles 74 to 108°]. V5 has 6 O (5 at 1.74 to 2.07 and 1 at 2.34 Å) [VO₆ octahedron, uneven bonds, angles 77 to 104°]. O1 has 3 V (1 at 1.70, 1 at 2.07 and 1 at 2.15 Å). O2 has 3 V (1 at 1.70, 1 at 2.00 and 1 at 2.34 Å, the nearest two 131° apart). O3, O4 and O5 have 3 V at 1.87 to 2.02 Å. O6, O8 and O9 have 4 V at 1.95 to 2.23 Å. O7 has 3 V (1 at 1.74, 1 at 2.01 and 1 at 2.06 Å). The shortest V–V distance is 2.85 Å.", "Formation energy: −2.784 eV per atom, from bcc V (space group Im-3m) and O₂ molecules.", "Magnetism: undecided, since B3LYP can't rank its best parallel and opposed orders. The results here are for the one that is ferromagnetic, with a net moment of 7.00 μB per formula unit (μ₀M = 0.560 T). The moments within atomic spheres, whose radii are about 0.4 of each atom's shortest bond and so grow with it, are V1 1.53, V2 1.48, V3 0.77, V4 0.79, V5 0.87, V6 1.45, O1 −0.07, O2 −0.06, O7 −0.06 μB. r²SCAN searched the magnetic orders from 46 collinear starts, and its best with opposed spins was then relaxed in B3LYP, as were parallel spins. In B3LYP it lies 0.4 meV per V below them, which is too little to rank them. In r²SCAN itself, the best order with opposed spins lies 17.5 meV per V above parallel spins.", "B3LYP began from r²SCAN's result, and ran on a coarser k-mesh. r²SCAN makes this crystal a metal, unlike B3LYP, so it can't correct the energy for that mesh, which may leave it off by a few meV per atom.", "r²SCAN had relaxed the crystal to 9.97 Å³ per atom.", "The first relaxation, in r²SCAN, ended with no gap, so B3LYP was also started from the starting structure. That start ended within 4 meV per atom of the first, which is too near to rank them on these k-meshes. The first one's result is given.", "Band gap (B3LYP): 1.77 eV, indirect, from the zone-boundary point k = (0, 0.5, 0) to a point near k = (0.4, 0, 0.07). Both edges belong to the majority spin. The least direct gap within one spin is 1.85 eV, at the zone-boundary point k = (0, 0.5, 0). Here k is in the reciprocal axes of the conventional cell. On this structure r²SCAN has no gap."]}, "run_times": {"this_calculation": ["The learned potential PET-OMat, first guess at the structure, which DFT may not use (28 atoms): 11 s on 4 vCPUs (AMD EPYC).", "r²SCAN single point, 58 runs: from 17 s (28 atoms, 72 k-points, light settings) to 9.2 min (56 atoms, 40 k-points, spin-polarised, light settings) on 4 vCPUs, summing to 1.8 h.", "r²SCAN single point, 52 runs (spin-polarised): from 9 s (28 atoms, 24 k-points) to 4.9 min (56 atoms, 189 k-points) on 16 vCPUs, summing to 44 min.", "r²SCAN single point, 4 runs (spin-polarised, light settings): from 3 s (28 atoms, 80 k-points) to 4 s (56 atoms, 36 k-points) on one H100 GPU, summing to 15 s.", "r²SCAN relaxation, 5 runs (spin-polarised): from 88 s (28 atoms, 140 k-points, 9 steps) to 3.1 min (56 atoms, 80 k-points, 8 steps) on 16 vCPUs (AMD EPYC), summing to 11 min.", "r²SCAN relaxation (28 atoms, 160 k-points, spin-polarised, 10 steps): 10 s on one H100 GPU.", "r²SCAN+U single point, 77 runs: from 13 s (28 atoms, 24 k-points, spin-polarised, light settings) to 7.2 min (56 atoms, 40 k-points, spin-polarised, light settings) on 4 vCPUs, summing to 2.6 h.", "r²SCAN+U single point, 22 runs: from 10 s (28 atoms, 60 k-points, spin-polarised, light settings) to 2.7 min (28 atoms, 378 k-points, spin-polarised) on 16 vCPUs, summing to 17 min.", "r²SCAN+U single point, 6 runs (spin-polarised): from 4 s (28 atoms, 45 k-points) to 9 s (56 atoms, 48 k-points, light settings) on one H100 GPU, summing to 29 s.", "r²SCAN+U search for the lowest filling of the orbitals, 4 runs (28 atoms, 12 k-points, spin-polarised, light settings): 24 s to 18 min each on 4 vCPUs (Intel Xeon), summing to 31 min.", "r²SCAN+U single point, 3 runs (spin-polarised, light settings): from 73 s (56 atoms, 32 k-points) to 12 min (28 atoms, 72 k-points) on 16 vCPUs (AMD EPYC), summing to 16 min.", "r²SCAN+U single point, 2 runs (28 atoms, spin-polarised, light settings): 2.4 min (60 k-points) and 2.6 min (72 k-points) on 4 vCPUs.", "r²SCAN+U single point (28 atoms, 72 k-points, spin-polarised, light settings): 47 s on one H100 GPU.", "B3LYP single point, 2 runs (28 atoms, 24 k-points, spin-polarised): 79 to 81 s each on 16 vCPUs (AMD EPYC).", "B3LYP single point, 3 runs (spin-polarised): from 85 s to 2.3 min (both of those: 56 atoms, 12 k-points) on 32 vCPUs (AMD EPYC), summing to 5.2 min.", "PBEsol+U single point, 10 runs (spin-polarised): from 14 s to 27 s (both of those: 56 atoms, 6 k-points) on 4 vCPUs, summing to 3.4 min.", "PBEsol+U search for the lowest filling of the orbitals, 2 runs (28 atoms, 12 k-points, spin-polarised, light settings): 1.7 to 7.0 min each on 4 vCPUs.", "PBEsol+U search for the lowest filling of the orbitals (56 atoms, 6 k-points, spin-polarised, light settings): 3.4 min on 16 vCPUs (AMD EPYC).", "PBEsol+U search for the lowest filling of the orbitals (56 atoms, 6 k-points, spin-polarised, light settings): 72 s on one H100 GPU.", "PBEsol+U single point, 2 runs (spin-polarised): 30 s (28 atoms, 12 k-points) and 5.3 min (56 atoms, 6 k-points) on 4 vCPUs (AMD EPYC).", "B3LYP single point, 2 runs (28 atoms, 24 k-points, spin-polarised): 12 to 20 min each on 16 vCPUs (AMD EPYC).", "B3LYP single point, 2 runs (56 atoms, 12 k-points, spin-polarised): 16 to 71 min each on 32 vCPUs.", "B3LYP relaxation, 2 runs (56 atoms, 12 k-points, spin-polarised, 12 steps): 6.4 to 11 min each on 32 vCPUs (AMD EPYC).", "B3LYP relaxation, 2 runs (28 atoms, 24 k-points, spin-polarised): 7.8 min (12 steps) and 11 min (11 steps) on 16 vCPUs (AMD EPYC).", "r²SCAN single point with band energies, 4 runs (28 atoms, 315 k-points, spin-polarised): from 71 s (bands at 60 k-points) to 2.4 min (bands at 202 k-points) on 16 vCPUs, summing to 6.2 min.", "B3LYP single point with band energies (28 atoms, 60 k-points, bands at 8 k-points, spin-polarised): 2.3 min on 32 vCPUs (AMD EPYC).", "Together these used 121 vCPU-hours and 2.9 min of an H100."]}}